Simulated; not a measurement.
{"formula": "Ba2CaTeO6", "space_group": "Fm-3m", "property": "Seebeck coefficient against doping and temperature", "of": {"carriers": "electrons"}, "method": {"name": "Boltzmann equation at a constant relaxation time, on r²SCAN's bands with spin–orbit coupling", "program": "The DFT code and BoltzTraP2 26.3.1", "known_error": "In our only tests with gaps over 1 eV in r²SCAN, on three oxides and TiCoSb, whose gaps reach 2.2 eV, it fell short of all 14 measured coefficients, typically by a third."}, "notes": ["BoltzTraP2 interpolated the bands from 216 k-points that symmetry leaves distinct, and misses further points near the edges by about 1 meV.", "Each mass is that of one parabolic band with as many electrons and the same conductivity or Seebeck coefficient.", "While one sign of carrier conducts, the coefficient depends on how the relaxation time changes with energy, and not on its length. The second set of values has scattering in proportion to the density of states, which in doped crystals missed measurements by more, nearly always falling short, and sometimes had the wrong sign.", "Doping only moves the Fermi level in the static crystal's bands, which is crude at 10²¹ per cm³. Phonon drag and polarons are left out, and whether the crystal can be so doped or so heated isn't calculated.", "The remaining notes are on the crystal's structure and ground state.", "The gap in r²SCAN is typically 20 to 30% too narrow, by our tests."], "caution": "Some of these results are doubtful; see the notes after them.", "values": {"net_doping_per_cm3": [1e+18, 1e+19, 1e+20, 1e+21], "seebeck_coefficient_microvolt_per_K": {"300 K": [-400, -210, -68, null], "600 K": [-492, -297, -124, -60], "900 K": [-550, -354, -173, -84]}, "seebeck_coefficient_with_scattering_by_density_of_states_microvolt_per_K": {"300 K": [-349, -165, -39, null], "600 K": [-438, -244, -79, 40], "900 K": [-489, -293, -112, 27]}, "conductivity_over_relaxation_time_1e18_per_ohm_m_s": {"300 K": [0.056, 0.55, 5.1, null], "600 K": [0.053, 0.52, 4.9, 30], "900 K": [0.049, 0.48, 4.5, 28]}, "fermi_level_above_the_conduction_band_bottom_eV": {"300 K": [-0.06, 0.01, 0.15, null], "600 K": [-0.17, -0.04, 0.13, 0.5], "900 K": [-0.3, -0.12, 0.1, 0.46]}, "conductivity_mass_in_electron_masses": {"300 K": [0.5, 0.51, 0.55, null], "600 K": [0.54, 0.54, 0.58, 0.93], "900 K": [0.58, 0.58, 0.62, 0.99]}, "seebeck_mass_in_electron_masses": {"300 K": [0.48, 0.49, 0.5, null], "600 K": [0.49, 0.5, 0.51, 1.0], "900 K": [0.52, 0.52, 0.54, 0.98]}, "highest_power_factor_over_relaxation_time_1e10_W_per_m_K2_s": {"300 K": 2.8, "600 K": 11, "900 K": 20}, "doping_at_that_power_factor_per_cm3": {"300 K": 3e+19, "600 K": 1e+21, "900 K": 1e+21}, "seebeck_coefficient_at_that_power_factor_microvolt_per_K": {"300 K": -135, "600 K": -60, "900 K": -84}, "with_a_coefficient_of_at_least_100_microvolt_per_K": {"highest_power_factor_over_relaxation_time_1e10_W_per_m_K2_s": {"600 K": 7.5, "900 K": 15}, "doping_at_that_power_factor_per_cm3": {"600 K": 8e+19, "900 K": 4e+20}, "seebeck_coefficient_at_that_power_factor_microvolt_per_K": {"600 K": -136, "900 K": -101}}, "gap_of_these_bands_eV": 4.18}, "structure": {"cell": {"a": 8.41}, "sites": [["Ba", "8c", 0.25, 0.25, 0.25], ["Ca", "4a", 0, 0, 0], ["Te", "4b", 0.5, 0.5, 0.5], ["O", "24e", 0.2705, 0, 0]], "relaxed_in": "r²SCAN", "starting_structure": "a calculated one from the Open Quantum Materials Database"}, "ground_state": {"method": "r²SCAN", "program": "dft", "energy_above_hull_meV_per_atom": 0, "magnetic_order": "none"}, "notes_on_the_results": {"notes": ["The bands have a gap of 4.18 eV, against a gap of 4.17 eV without spin–orbit coupling.", "Within 0.3 eV of their bottom, the conduction bands have minima at Γ (one valley).", "A null Seebeck coefficient at one doping is where the Fermi level would lie over 0.5 eV beyond the gap, which wasn't calculated.", "The highest power factor is sought among the dopings of 10¹⁷ to 10²¹ per cm³ that give the coefficient the carriers' own sign, and leave the Fermi level within 0.5 eV of the gap. At 600 and 900 K it is still rising at one of those limits. At 600 and 900 K its coefficient is under 100 μV/K in size, so the carriers' own conduction of heat would leave a poor thermoelectric.", "The remaining notes are on the crystal's structure and ground state.", "The crystal's relaxation began in space group C2/m with 10 atoms in the primitive cell, and ended within 0.03 Å of the higher symmetry of space group Fm-3m."]}, "run_times": {"this_property": ["r²SCAN+SOC single point with band energies, 3 runs (10 atoms, 4×4×4 k-mesh): from 11 s (bands at 5 k-points) to 27 s (bands at 155 k-points) on 16 vCPUs (Intel Xeon), summing to 59 s.", "BoltzTraP2, band interpolation and Boltzmann transport (10 atoms, 12 bands, 216 irreducible k-points): 10 s on 4 vCPUs (AMD EPYC).", "BoltzTraP2, band interpolation and search for valleys (10 atoms, 12 bands, 216 irreducible k-points): 5 s on 4 vCPUs (AMD EPYC).", "Together these used 17 vCPU-minutes."]}}